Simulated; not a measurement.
{"formula": "K2NiI2Br2", "space_group": "Fmmm", "property": "magnetic ground state among collinear orders", "method": {"name": "r²SCAN+U+rVV10 (U = 2.4 eV on Ni)", "program": "dft", "known_error": "On oxides and halides with a U in our tests, it told rightly whether a magnet has a net moment or is an antiferromagnet in 158 of 184, missed measured ordered moments by 0.3 μB on average, and gave an order to 10 of 11 that really have none. Its competing phases and elements may have used any of our builds. Put on one zero, their energies agreed within 0.13 meV per atom in nine of ten, but about one magnetic run in fifty ended in another state."}, "notes": ["The moments are spins alone, and a site's is that within a sphere whose radius is about 0.4 of its atom's shortest bond.", "The values with spin–orbit coupling rest on a further run, with no atom moved and the spins started along c. All the others leave it out.", "In our tests on five chlorides and bromides, the gap in r²SCAN with a U was up to 1.5 eV too narrow."], "caution": "Some of these results are doubtful; see the notes after them.", "values": {"magnetic_order": "antiferromagnetic", "kind_of_order_is_decided_in_this_method": true, "net_moment_μB_per_formula_unit": 0.0, "site_moments_μB": {"Ni": [1.61, -1.61], "I": [0.05, -0.05], "Br": [0.04, -0.04]}, "with_spin_orbit": {"sizes_of_spin_moments_μB": {"Ni": 1.61}}, "without_it_on_the_same_k_points": {"sizes_of_spin_moments_μB": {"Ni": 1.61}}, "list_of_orders": [{"order": "the ground state's order (spins opposed in all of the Ni–Ni pairs at 6.51 Å and none at 7.32 Å)", "energy_meV_per_magnetic_atom": -5.9}, {"order": "spins opposed in none of the Ni–Ni pairs at 6.51 Å and all at 7.32 Å", "energy_meV_per_magnetic_atom": -5.6}, {"order": "spins opposed in all of the Ni–Ni pairs at 6.51 Å and all at 7.32 Å", "energy_meV_per_magnetic_atom": -0.3}, {"order": "parallel spins", "energy_meV_per_magnetic_atom": 0}]}, "structure": {"cell": {"a": 8.568, "b": 9.806, "c": 11.862}, "sites": [["K", "8f", 0.25, 0.25, 0.25], ["Ni", "4a", 0, 0, 0], ["I", "8h", 0, 0.2758, 0], ["Br", "8i", 0, 0, 0.2068]], "relaxed_in": "r²SCAN+U+rVV10 (U = 2.4 eV on Ni)", "starting_structure": "a calculated one from the Alexandria database"}, "ground_state": {"method": "r²SCAN+U+rVV10", "program": "dft", "energy_above_hull_meV_per_atom": 125}, "notes_on_the_results": {"notes": ["By their coarse meshes of k-points, the list's energies can be several meV off.", "Spins are opposed in all of the Ni–Ni pairs at 6.51 Å and in none at 7.32 Å. The spins form alternating (010) layers, 4.9 Å apart. With its spins parallel, the net moment is 2.00 μB per formula unit, which counts the spin outside the spheres too.", "This is the lowest state found from nine collinear starts. The list's distances and energies, per Ni, are from rougher runs with fewer k-points, on one structure close to the final one. With the two compared states relaxed and with the full k-points, this state lies 5.8 meV per Ni below parallel spins.", "The electrons with a U may settle in several states, and this is the lowest that a search found in this cell."]}}